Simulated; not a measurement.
{"formula": "Zr2Mn2Si2C", "space_group": "C2/m", "property": "electric field gradients and quadrupole couplings", "method": {"name": "r²SCAN", "program": "dft", "known_error": "In our tests on 74 crystals, none a known magnet or with a U, 83 quadrupole couplings lay typically 10% from the measured ones, but small ones can be far off, and in four salts with nearly degenerate d orbitals Fe's Mössbauer splittings were mostly 1.6 to 3 times too large."}, "notes": ["The gradients are for atoms at rest. Vzz is the tensor's principal value of largest size. A coupling is the size of eQVzz/h, for the isotope's tabulated quadrupole moment Q (Stone, IAEA, INDC(NDS)-0833, 2021).", "The gradients are those of the magnetic state, whose order, uneven filling of the orbitals or slight distortion can give a site a gradient or an asymmetry that the structure's symmetry forbids. Where it makes a site's atoms differ, the largest is given. An NQR line leaves out the hyperfine field of that order, which would split it.", "The remaining notes are on the crystal's structure and ground state.", "r²SCAN can give a metal moments that are too large, or that the real one lacks, and can choose the wrong order."], "caution": "Some of these results are doubtful; see the notes after them.", "values": {"sites": {"Zr": {"Vzz_1e21_V_per_m2": -2.07, "asymmetry": 0.58, "isotope": "91Zr", "quadrupole_coupling_size_MHz": 8.82, "highest_NQR_line_MHz": 2.5}, "Mn": {"Vzz_1e21_V_per_m2": -3.47, "asymmetry": 0.7, "Vzz_axis": "along a", "isotope": "55Mn", "quadrupole_coupling_size_MHz": 27.7, "highest_NQR_line_MHz": 7.7}, "Si": {"Vzz_1e21_V_per_m2": 2.76, "asymmetry": 0.46}, "C": {"Vzz_1e21_V_per_m2": -2.47, "asymmetry": 0.38}}}, "structure": {"cell": {"a": 10.228, "b": 3.633, "c": 6.529, "beta": 125.47}, "sites": [["Zr", "4i", 0.435, 0, 0.7099], ["Mn", "4i", 0.2068, 0, 0.0924], ["Si", "4i", 0.1417, 0, 0.672], ["C", "2a", 0, 0, 0]], "relaxed_in": "r²SCAN", "starting_structure": "a calculated one from the Alexandria database"}, "ground_state": {"method": "r²SCAN", "program": "dft", "energy_above_hull_meV_per_atom": 65, "magnetic_order": "antiferromagnetic"}, "notes_on_the_results": {"notes": ["By Löwdin's projections, Mn's d orbitals hold 5.90 electrons, and dxy + dx²−y² − (dxz + dyz)/2 − dz² is +0.11, with z along the axis of Vzz. These counts move charge from anions to cations, so they compare only between sites with like neighbours, and to about 0.03 electron. A positive imbalance makes Vzz more positive, but uneven p orbitals, which aren't counted, often outweigh it.", "At Zr, Si and C, a coarser mesh of k-points may change the gradient by up to a quarter, or by 0.04 × 10²¹ V/m² where it is small."]}, "run_times": {"this_property": ["r²SCAN single point with electric field gradients, 2 runs (14 atoms, spin-polarised): 59 s (540 k-points) and 88 s (960 k-points) on 16 vCPUs (AMD EPYC).", "r²SCAN single point (14 atoms, 576 k-points, spin-polarised): 76 s on 16 vCPUs (AMD EPYC).", "Together these used 59 vCPU-minutes."]}}